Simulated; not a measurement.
{"series": "Core levels of the products of the adsorption of H2S on the bare nonpolar faces of hexagonal semiconductors", "what_changes": "the compound", "about": "These values are gathered from the members' own records, and the series may have further members that aren't given here. A pair of members is compared in the methods that have both. The methods disagree on it if two put it in opposite orders, each by more than any stated margin, and it's otherwise too close to tell if one is within that margin. Signs are counted likewise. A percentage is null where the mean size is within the margin. Agreement between methods doesn't show that they're right.", "quantities": [{"quantity": "S 2p3/2 binding energy from the clean face's vacuum level, in eV", "methods_and_checks": ["Plane-wave PAW DFT in VASP 6.6.1, as the difference of total energies with and without a core hole, corrected on a surface for the hole's periodic images. Each functional takes the same structure, which r²SCAN+rVV10 in our DFT code relaxed, mostly from a learned potential's proposal. Each element's binding energies are tied to one measured line, so the functionals' agreement on their size shows little, and it's their changes between members that test them. The runs have a frozen core, and on our test molecules r²SCAN's 2p shifts of Al, Si, P and S were on average 6 to 7% larger than all-electron PySCF's, by up to 0.6 eV, and some metals' were off by as large a share or more. A small shift whose initial- and final-state parts nearly cancel can be off by a larger one. A member with unlike atoms of an element gives the sort that its note names. Unless the quantity names an element, that atom can be of another element from one member to the next, as the one that binds comes first. Outside metals each face has its own zero, its vacuum level, so a change of binding energy between faces includes that of their potentials, and spectra wouldn't show it as it stands. Members can differ in their site and coverage, and their own records have the known errors."], "members": [{"member": "bare 4H-SiC(11-20)", "note": "2p3/2 of S in SH, bonded to H, and to Si of the surface; its sort is unchecked against measurements", "r²SCAN": 167.12, "HSE06": 167.11, "PBEsol": 167.17}, {"member": "bare AlN(10-10)", "note": "2p3/2 of S in SH, bonded to H, and to Al of the surface; its sort is unchecked against measurements", "r²SCAN": 166.68, "HSE06": 166.66, "PBEsol": 166.76}, {"member": "bare GaN(10-10)", "note": "2p3/2 of S in SH, bonded to H, and to Ga of the surface; its sort is unchecked against measurements", "r²SCAN": 166.98, "HSE06": 166.94, "PBEsol": 167.05}, {"member": "bare wurtzite ZnO(10-10)", "note": "2p3/2 of S in SH, bonded to H, and to 2 Zn of the surface; its sort is unchecked against measurements", "r²SCAN": 167.65, "HSE06": 167.63, "PBEsol": 167.72}], "agreement": {"margin": 0.1, "all methods": {"on_each_member's_sign": {"agree": 4, "disagree": 0}, "on_each_pair's_order": {"agree": 6, "disagree": 0}}, "HSE06 against r²SCAN": {"on_each_member's_sign": {"agree": 4, "disagree": 0}, "on_each_pair's_order": {"agree": 6, "disagree": 0}, "mean_difference": -0.0225, "mean_absolute_difference_as_percent_of_the_mean_size": 0.0, "mean_absolute_difference_in_changes_between_members_as_percent_of_their_mean_size": 3.0}, "PBEsol against r²SCAN": {"on_each_member's_sign": {"agree": 4, "disagree": 0}, "on_each_pair's_order": {"agree": 6, "disagree": 0}, "mean_difference": 0.0675, "mean_absolute_difference_as_percent_of_the_mean_size": 0.0, "mean_absolute_difference_in_changes_between_members_as_percent_of_their_mean_size": 3.0}}}, {"quantity": "shift from free H2S's S bonded to 2 H, in eV", "methods_and_checks": ["Plane-wave PAW DFT in VASP 6.6.1, as the difference of total energies with and without a core hole, corrected on a surface for the hole's periodic images. Each functional takes the same structure, which r²SCAN+rVV10 in our DFT code relaxed, mostly from a learned potential's proposal. Each element's binding energies are tied to one measured line, so the functionals' agreement on their size shows little, and it's their changes between members that test them. The runs have a frozen core, and on our test molecules r²SCAN's 2p shifts of Al, Si, P and S were on average 6 to 7% larger than all-electron PySCF's, by up to 0.6 eV, and some metals' were off by as large a share or more. A small shift whose initial- and final-state parts nearly cancel can be off by a larger one. A member with unlike atoms of an element gives the sort that its note names. Unless the quantity names an element, that atom can be of another element from one member to the next, as the one that binds comes first. Outside metals each face has its own zero, its vacuum level, so a change of binding energy between faces includes that of their potentials, and spectra wouldn't show it as it stands. Members can differ in their site and coverage, and their own records have the known errors."], "members": [{"member": "bare 4H-SiC(11-20)", "note": "2p3/2 of S in SH, bonded to H, and to Si of the surface; counted from free H2S's S bonded to 2 H; its sort is unchecked against measurements", "r²SCAN": -3.08, "HSE06": -3.09, "PBEsol": -3.03}, {"member": "bare AlN(10-10)", "note": "2p3/2 of S in SH, bonded to H, and to Al of the surface; counted from free H2S's S bonded to 2 H; its sort is unchecked against measurements", "r²SCAN": -3.52, "HSE06": -3.55, "PBEsol": -3.44}, {"member": "bare GaN(10-10)", "note": "2p3/2 of S in SH, bonded to H, and to Ga of the surface; counted from free H2S's S bonded to 2 H; its sort is unchecked against measurements", "r²SCAN": -3.22, "HSE06": -3.26, "PBEsol": -3.15}, {"member": "bare wurtzite ZnO(10-10)", "note": "2p3/2 of S in SH, bonded to H, and to 2 Zn of the surface; counted from free H2S's S bonded to 2 H; its sort is unchecked against measurements", "r²SCAN": -2.55, "HSE06": -2.57, "PBEsol": -2.49}], "agreement": {"margin": 0.1, "all methods": {"on_each_member's_sign": {"agree": 4, "disagree": 0}, "on_each_pair's_order": {"agree": 6, "disagree": 0}}, "HSE06 against r²SCAN": {"on_each_member's_sign": {"agree": 4, "disagree": 0}, "on_each_pair's_order": {"agree": 6, "disagree": 0}, "mean_difference": -0.025, "mean_absolute_difference_as_percent_of_the_mean_size": 0.8, "mean_absolute_difference_in_changes_between_members_as_percent_of_their_mean_size": 3.3}, "PBEsol against r²SCAN": {"on_each_member's_sign": {"agree": 4, "disagree": 0}, "on_each_pair's_order": {"agree": 6, "disagree": 0}, "mean_difference": 0.065, "mean_absolute_difference_as_percent_of_the_mean_size": 2.1, "mean_absolute_difference_in_changes_between_members_as_percent_of_their_mean_size": 3.3}}}, {"quantity": "shift from the substrate's own line, of a surface atom that the species has changed, in eV", "methods_and_checks": ["Plane-wave PAW DFT in VASP 6.6.1, as the difference of total energies with and without a core hole, corrected on a surface for the hole's periodic images. Each functional takes the same structure, which r²SCAN+rVV10 in our DFT code relaxed, mostly from a learned potential's proposal. Each element's binding energies are tied to one measured line, so the functionals' agreement on their size shows little, and it's their changes between members that test them. The runs have a frozen core, and on our test molecules r²SCAN's 2p shifts of Al, Si, P and S were on average 6 to 7% larger than all-electron PySCF's, by up to 0.6 eV, and some metals' were off by as large a share or more. A small shift whose initial- and final-state parts nearly cancel can be off by a larger one. A member with unlike atoms of an element gives the sort that its note names. Unless the quantity names an element, that atom can be of another element from one member to the next, as the one that binds comes first. Outside metals each face has its own zero, its vacuum level, so a change of binding energy between faces includes that of their potentials, and spectra wouldn't show it as it stands. Members can differ in their site and coverage, and their own records have the known errors."], "members": [{"member": "bare 4H-SiC(11-20)", "note": "2p3/2 of surface Si bonded to 3 C, and to S of the species; its sort is unchecked against measurements", "r²SCAN": -0.02, "HSE06": -0.03, "PBEsol": -0.03}, {"member": "bare AlN(10-10)", "note": "2p3/2 of surface Al bonded to 3 N, and to S of the species; its sort is unchecked against measurements", "r²SCAN": 0.52, "HSE06": 0.55, "PBEsol": 0.49}, {"member": "bare GaN(10-10)", "note": "2p3/2 of surface Ga bonded to 3 N, and to S of the species; its sort is unchecked against measurements", "r²SCAN": 0.41, "HSE06": 0.44, "PBEsol": 0.38}, {"member": "bare wurtzite ZnO(10-10)", "note": "2p3/2 of surface Zn bonded to 3 O, and to S of the species; the mean of 1 at 0.20 and 1 at 0.81 in r²SCAN; its sort is unchecked against measurements", "r²SCAN": 0.51, "HSE06": 0.5, "PBEsol": 0.51}], "agreement": {"margin": 0.1, "all methods": {"on_each_member's_sign": {"agree": 3, "disagree": 0, "too_close_to_tell": 1}, "on_each_pair's_order": {"agree": 4, "disagree": 0, "too_close_to_tell": 2}}, "HSE06 against r²SCAN": {"on_each_member's_sign": {"agree": 3, "disagree": 0, "too_close_to_tell": 1}, "on_each_pair's_order": {"agree": 4, "disagree": 0, "too_close_to_tell": 2}, "mean_difference": 0.01, "mean_absolute_difference_as_percent_of_the_mean_size": 5.5, "mean_absolute_difference_in_changes_between_members_as_percent_of_their_mean_size": 9.3}, "PBEsol against r²SCAN": {"on_each_member's_sign": {"agree": 3, "disagree": 0, "too_close_to_tell": 1}, "on_each_pair's_order": {"agree": 4, "disagree": 0, "too_close_to_tell": 2}, "mean_difference": -0.0175, "mean_absolute_difference_as_percent_of_the_mean_size": 4.8, "mean_absolute_difference_in_changes_between_members_as_percent_of_their_mean_size": 6.4}}}]}